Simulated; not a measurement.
{"formula": "CaPdBi", "space_group": "F-43m", "property": "plasma frequency and Fermi velocity", "method": {"name": "r²SCAN+rVV10", "program": "The DFT code and BoltzTraP2 26.3.1", "known_error": "In our tests on 28 metals, its plasma frequencies missed the measured ones by 13% in the median and were mostly too high, most of all in the magnets Fe and FeSn, at 1.7 and 2.6 times the measured."}, "notes": ["BoltzTraP2 interpolated the bands from 220 irreducible k-points. The sums over the Fermi surface are at 300 K, without spin–orbit coupling. The plasma frequency is Drude's, unscreened. All electrons are taken to have one mean free path λ, which isn't calculated. Correlations that make electrons heavier are left out."], "caution": "The crystal's structure or ground state is in some doubt; see the notes after the results.", "values": {"plasma_frequency_eV": 4.66, "rms_fermi_velocity_1e5_m_per_s": 5.4, "resistivity_times_mean_free_path_1e-16_ohm_m2": 13.3}, "structure": {"cell": {"a": 6.716}, "sites": [["Ca", "4a", 0, 0, 0], ["Pd", "4c", 0.25, 0.25, 0.25], ["Bi", "4b", 0.5, 0.5, 0.5]], "relaxed_in": "r²SCAN+rVV10", "starting_structure": "a calculated one from the Alexandria database"}, "ground_state": {"method": "r²SCAN+rVV10", "program": "dft", "energy_above_hull_meV_per_atom": 54, "magnetic_order": "none"}, "notes_on_the_results": {"notes": ["On their own k-mesh, these sums have 0.72 states per eV and atom at the Fermi level.", "The remaining notes are on the crystal's structure and ground state.", "The crystal lies 54 meV per atom above another structure of this formula, one from the Materials Project in space group Pnma.", "Spin–orbit coupling takes the ground state's density of states at the Fermi level from 0.71 to 0.57 per eV per atom."]}, "run_times": {"this_property": ["r²SCAN+rVV10 single point with band energies, 5 runs (3 atoms, 9×9×9 k-mesh): from 5 s (bands at 45 k-points) to 20 s (bands at 320 k-points) on 4 vCPUs (Intel Xeon), summing to 61 s.", "BoltzTraP2, band interpolation and Boltzmann transport, 3 runs (3 atoms, 3 bands): from 8 s (220 irreducible k-points) to 9 s (104 irreducible k-points) on 4 vCPUs (AMD EPYC), summing to 26 s.", "Together these used 5.8 vCPU-minutes."]}}